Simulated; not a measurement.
{"formula": "Fr3Ni2F7", "space_group": "I4/mmm", "property": "altermagnetism and spin splitting", "method": {"name": "r²SCAN+U (U = 2.4 eV on Ni)", "program": "dft", "known_error": "Its classing of a given order agreed with a second analysis for all 137 antiferromagnets in our tests, so it is as sure as the calculated order and structure."}, "notes": ["The values leave out spin–orbit coupling.", "The remaining notes are on the crystal's structure and ground state.", "Nearly all the compounds of Fr from which the hull is built are copies of like elements' compounds, so a missing competing phase is likelier than usual.", "In our tests on five chlorides and bromides, the gap in r²SCAN with a U was up to 1.5 eV too narrow. We have tested no fluoride, whose gap may be several eV too narrow.", "With spin–orbit coupling a gap in r²SCAN+U is usually too narrow, so it needn't be nearer the real one than the gap without.", "r²SCAN+U can choose the wrong magnetic order, or give one to a crystal that really has none."], "caution": "The crystal's structure or ground state is in some doubt; see the notes after the results.", "structure": {"cell": {"a": 4.25, "c": 23.717}, "sites": [["Fr", "2a", 0, 0, 0], ["Fr", "4e", 0, 0, 0.1853], ["Ni", "4e", 0, 0, 0.4115], ["F", "2b", 0, 0, 0.5], ["F", "4e", 0, 0, 0.3288], ["F", "8g", 0, 0.5, 0.0916]], "relaxed_in": "r²SCAN+U (U = 2.4 eV on Ni)", "starting_structure": "a guess, made by putting other elements into another crystal's structure, with its cell estimated from like compounds, by learned potentials and a fit to DFT's volumes"}, "values": {"is_altermagnet": false, "largest_spin_moment_within_a_sphere_μB": 1.73}, "ground_state": {"method": "r²SCAN+U", "program": "dft", "energy_above_hull_meV_per_atom": 51, "magnetic_order": "antiferromagnetic"}, "notes_on_the_results": {"notes": ["In the calculated order, spins are opposed in all of the Ni–Ni pairs at 4.20 Å and in all at 4.25 Å. The real crystal's pattern can be another.", "It isn't an altermagnet, since a translation takes one spin's atoms to the other's, which makes the two spins' bands the same at every k-point. None of the orders that were searched is one.", "The remaining notes are on the crystal's structure and ground state.", "The ground state's band edges weren't searched for again with spin–orbit coupling, so its gap with that may be too wide."]}}